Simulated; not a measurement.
{"molecule": "ZrF4(py)", "what": "The cross section and rate for the ionisation of tetrafluoro(pyridine)zirconium by electrons, with its polarisability, in the gas", "formula": "C5H5F4NZr", "ligands": {"py": "pyridine"}, "about": "Each species is calculated as one molecule in vacuum, in its lowest form found. Molecules are chosen to fill series, and some have never been made.", "series": ["The ions of MF4(py), in the gas", "The ions of ZrF4L (L neutral), in the gas"], "method": {"structure": "The lowest form found of the neutral, a singlet, from starts that the learned potential OrbMol-v2 proposed. It was relaxed in ωB97X-D3(BJ), in PySCF.", "cross_section": "The binary-encounter-Bethe (BEB) model of Kim and Rudd (Phys. Rev. A 50, 3954), a formula with no fitted constant, on the binding and kinetic energies of Hartree–Fock orbitals from PySCF 2.15.1. Those are in def2-TZVP. The level with the largest share (100%) of the orbital that ωB97X-D3(BJ)'s ion lacks is moved to ωB97M-V's vertical ionisation energy, as is any that lies above that, and the others keep Hartree–Fock's energies, which are often too deep. The rates depend strongly on those levels, so they're rougher than the peak. It's the total over all the ions that a collision gives, but leaves out excitation followed by autoionisation. Orbitals of like energies are listed together. Atoms beyond Ne have that basis uncontracted, and SBKJC core potentials, after Huo and Kim (Chem. Phys. Lett. 319, 576). Ionisation from those cores is left out.", "on_G₀W₀'s_levels": "The same sum, on ωB97X-D3(BJ)'s orbitals in that basis, with their binding energies from PySCF's G₀W₀ (density-fitted, by analytic continuation), and with no level moved. Each estimates a band of the photoelectron spectrum, without spin–orbit coupling, though beyond about 20 eV a real band often breaks up into satellites. Levels that DFT puts deeper than 40 eV only keep DFT's energies, and are marked so. A level's make-up is Löwdin's, in the free atoms' orbitals.", "dipole_and_polarisability": "ωB97M-V without its VV10 term, in PySCF, with all electrons in x2c-TZVPPall and diffuse functions. The polarisability is the electronic part alone, from the dipole in small static fields."}, "checks_against_measurements": ["On 1 measured peak cross section of a transition metal's compound, BEB on Hartree–Fock's levels is off by 0.30 Å² (2.0%), but that is too few to judge. BEB on G₀W₀'s levels is off by 9.7%.", "The rates, and the cross sections away from the peak, aren't checked.", "On 23 measured first photoelectron bands of transition metals' compounds (mostly closed shells), G₀W₀ is off by a mean of 0.25 eV (2.6%) and at most 0.7 eV, which passes the limit of 5% that was set beforehand. Their deeper levels aren't checked.", "On 16 measured polarisabilities (of hydrides, halides, three metallocenes and OsO4), ωB97M-V is off by a mean of 0.31 Å³ (3.6%), which passes the limit of 6% that was set beforehand, as do its trends. It had no case like this one, so this counts as unchecked."], "vertical_ionisation_energy_eV": {"ωB97M-V": 10.57, "PBE0-D3(BJ)": 10.55, "r²SCAN-D4": 10.45, "B2GP-PLYP-D3(BJ)": 10.67}, "Hartree–Fock_orbitals_[binding_eV,kinetic_eV,electrons]": [[10.5, 28.8, 2, "moved to the ionisation energy"], [11.8, 32.5, 2], [13.5, 49.5, 2], [15.2, 39.9, 2], [15.9, 53.0, 2], [16.1, 82.1, 2], [16.3, 66.9, 4], [16.6, 80.8, 8], [17.1, 56.2, 2], [17.5, 68.8, 4], [17.7, 66.2, 4], [17.9, 74.0, 4], [18.7, 35.5, 2], [19.2, 42.4, 2], [20.9, 28.4, 2], [24.5, 42.3, 4], [29.3, 44.0, 2], [30.7, 44.4, 2], [35.7, 49.6, 2], [39.5, 89.2, 6], [41.5, 105.5, 2], [44.8, 59.3, 6], [70.5, 27.8, 2], [307.5, 435.9, 10], [425.2, 601.9, 2], [714.3, 1013.4, 8]], "BEB_cross_section_Å²": {"12 eV": 0.197, "15 eV": 0.904, "20 eV": 3.34, "30 eV": 8.78, "50 eV": 14.5, "70 eV": 16.6, "100 eV": 17.3, "200 eV": 15.1, "500 eV": 9.59, "1000 eV": 6.0}, "its_peak": {"eV": 98, "Å²": 17.3}, "BEB_rate_coefficient_for_Maxwellian_electrons_m³_per_s": {"kT = 2 eV": {"value": 1.5e-16, "with_the_methods'_highest_and_lowest_ionisation_energies": [1.4e-16, 1.6e-16]}, "kT = 3 eV": {"value": 1.5e-15, "with_the_methods'_highest_and_lowest_ionisation_energies": [1.5e-15, 1.6e-15]}, "kT = 5 eV": {"value": 1.3e-14, "with_the_methods'_highest_and_lowest_ionisation_energies": [1.3e-14, 1.3e-14]}, "kT = 10 eV": {"value": 8.5e-14, "with_the_methods'_highest_and_lowest_ionisation_energies": [8.5e-14, 8.6e-14]}}, "on_G₀W₀'s_levels": {"G₀W₀_levels_[binding_eV,kinetic_eV,electrons,make-up]": [[10.7, 31.1, 2, "97% C 2p"], [11.5, 36.1, 2, "67% C 2p, 29% N 2p"], [12.0, 54.4, 2, "45% N 2p, 24% C 2p"], [13.8, 83.6, 4, "94% F 2p"], [14.0, 72.2, 2, "70% F 2p"], [14.1, 81.0, 6, "89% F 2p"], [14.2, 64.2, 2, "56% F 2p, 26% C 2p"], [14.7, 73.2, 4, "76% F 2p"], [15.1, 35.5, 2, "52% C 2p, 30% N 2p"], [15.1, 74.5, 4, "78% F 2p"], [15.4, 76.8, 4, "82% F 2p"], [15.7, 46.7, 2, "36% C 2p, 20% F 2p"], [16.0, 36.5, 2, "65% C 2p, 23% H 1s"], [17.1, 35.9, 2, "41% C 2p, 37% H 1s"], [17.3, 42.7, 2, "75% C 2p"], [18.9, 28.1, 2, "53% C 2p, 24% H 1s"], [21.6, 43.1, 4, "42% C 2p, 29% C 2s"], [25.3, 45.0, 2, "59% C 2s"], [26.3, 45.6, 2, "55% C 2s, 26% C 2p"], [30.3, 50.2, 2, "37% N 2s, 34% C 2s"], [34.4, 102.5, 6, "79% F 2s"], [35.5, 106.8, 2, "89% F 2s"], [39.5, 47.0, 6, "82% Zr 4p"], [61.9, 27.8, 2, "97% Zr 4s", "DFT's"], [281.3, 435.4, 10, "99% C 1s", "DFT's"], [393.9, 601.3, 2, "100% N 1s", "DFT's"], [672.7, 1012.9, 8, "100% F 1s", "DFT's"]], "BEB_cross_section_Å²": {"12 eV": 0.197, "15 eV": 1.24, "20 eV": 5.13, "30 eV": 11.6, "50 eV": 18.0, "70 eV": 20.2, "100 eV": 20.7, "200 eV": 17.8, "500 eV": 11.1, "1000 eV": 6.92}, "its_peak": {"eV": 93, "Å²": 20.7}, "BEB_rate_coefficient_for_Maxwellian_electrons_m³_per_s": {"kT = 2 eV": 2e-16, "kT = 3 eV": 2.2e-15, "kT = 5 eV": 1.8e-14, "kT = 10 eV": 1.1e-13}, "agreement": "Its first level, at 10.66 eV, is 1% above ωB97M-V's vertical ionisation energy. Its peak is 20% above that on Hartree–Fock's levels, and its rate at kT = 3 eV is 43% above theirs."}, "in_ωB97M-V": {"dipole_moment_D": 7.52, "mean_polarisability_Å³": 14.7}, "atoms_in_ωB97X-D3(BJ)_Å": "Zr 0.000 0.000 0.000; F -0.949 1.405 -0.915; F -0.896 -1.694 0.024; F 1.162 0.368 1.496; F 1.347 -0.342 -1.321; C -1.393 0.372 2.992; C -2.358 0.557 3.977; C -3.645 0.932 3.590; C -3.915 1.112 2.234; C -2.889 0.907 1.317; N -1.656 0.540 1.690; H -0.367 0.089 3.240; H -2.099 0.409 5.027; H -4.427 1.085 4.338; H -4.906 1.409 1.884; H -3.045 1.047 0.244", "run_times": ["ωB97X-D3(BJ) relaxations of a neutral species, with its vibrations, and its single points in four functionals and with spin–orbit coupling, and its ions at that structure, its Hartree–Fock orbitals and its dipole in small fields, in PySCF (16 atoms): 885 s on 16 vCPUs (AMD EPYC).", "ωB97X-D3(BJ) single points of a neutral and its cation, with the neutral's Hartree–Fock orbitals and G0W0 levels, in PySCF (16 atoms): 303 s on 16 vCPUs (Intel Xeon)."]}